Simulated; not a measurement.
{"formula": "Si2ON2", "space_group": "Cmc2_1", "property": "point defect", "of": {"defect": "Co on Si's site"}, "method": {"name": "r²SCAN supercell at one k-point, searched from several starting structures in PBEsol, corrected for its size, and set against HSE06's band edges, with the energies of the states that are stable or nearly so from a larger supercell of 160 atoms", "program": "VASP 6.6.1, with our DFT code for the band edges and the permittivity, and pydefect 0.10.1 for the correction", "known_error": "Twenty-nine levels of Ti to Cu, nearly all in tetrahedral semiconductors, were 0.2 eV from measured ones on average, but both in gaps of over 3.5 eV were 0.8 too high; formation energies were 0.5 eV off for Schottky and Frenkel pairs, nearly all in halides, and a like calculation of neutral oxygen vacancies was 0.8 eV off; those tests had no larger supercell. This method failed a later check on 3d metals on a host atom's site, though it would have passed without the cases in Ge. It missed 8 of 35 measured levels, and we allowed at most a fifth. With each missed one put at a band edge, it was off by 19% of the gap on average, and a guess of mid-gap by 23%. That leaves out 10 more, which it hadn't been run for. Of the 19 in hosts other than Ge it missed 1, and was off by 10%, against that guess's 24%."}, "notes": ["Charges from +3 to −3 were calculated, in a supercell of 80 atoms whose images lie 10.5 Å apart. There, at one mean-value k-point, away from Γ, VASP relaxed 61 defect structures with PBEsol, and then, with r²SCAN, the best at each charge that the defect held. A relaxation stops, often at its first step in the second functional, once it is predicted to gain under 4 meV more in the first or 8 meV in the second, and that gain is counted. One that runs out of steps may have up to 50 meV left. The size correction (after Kumagai and Oba) uses a static permittivity of 5.3 to 6.4 by axis.", "Where Co has a partly filled d or f shell, its levels are less sure, since r²SCAN misplaces such a shell.", "The remaining notes are on the crystal's structure and ground state.", "The gap in r²SCAN is typically 20 to 30% too narrow, by our tests."], "caution": "Some of these results are doubtful; see the notes after them.", "values": {"host_band_gap_eV": 6.61, "stable_charges": [1, 0, -1, -2], "transition_levels": [{"charges": "+1/0", "above_valence_band_eV": 0.71, "below_conduction_band_eV": 5.9}, {"charges": "0/-1", "above_valence_band_eV": 1.96, "below_conduction_band_eV": 4.65}, {"charges": "-1/-2", "above_valence_band_eV": 3.9, "below_conduction_band_eV": 2.7}], "formation_energy_with_fermi_level_at_valence_band_top_eV": {"+2": 4.84, "+1": 3.97, "0": 4.68, "-1": 6.64, "-2": 10.54, "-3": 17.46}, "formation_energy_with_fermi_level_in_mid_gap_eV": 3.34, "growth_for_these_energies": {"favours_the_defect": "most", "chemical_potentials_from_elements_at_0_K_eV": {"Co": 0.0, "Si": -1.71}, "in_equilibrium_with": ["elemental Co", "N₂ gas at 1000 K and 1 bar", "solid SiO₂ from the Materials Project"]}, "unpaired_electrons": {"+1": 0, "0": 5, "-1": 4, "-2": 3}, "capture_of_a_carrier": {"charge_before": -2, "captures": "hole", "zero_phonon_line_eV": 3.91, "relaxation_energy_eV": 0.66, "mean_phonon_energy_meV": 106, "huang_rhys_factor": 6.3, "classical_barrier_to_nonradiative_capture_eV": 3.95, "emission_peak_if_radiative_eV": 3.24, "emission_width_at_300_K_eV": 0.64}}, "structure": {"cell": {"a": 8.885, "b": 5.501, "c": 4.856}, "sites": [["Si", "8b", 0.1768, 0.1506, 0], ["O", "4a", 0, 0.2108, 0.0513], ["N", "8b", 0.2183, 0.1241, 0.6552]], "relaxed_in": "r²SCAN", "starting_structure": "a measured one from the Crystallography Open Database"}, "ground_state": {"method": "r²SCAN", "program": "our DFT code", "energy_above_hull_meV_per_atom": 0, "magnetic_order": "none"}, "notes_on_the_results": {"notes": ["Aligned by the mean electrostatic potential, HSE06's valence-band top lies 0.71 eV below r²SCAN's, and its conduction-band bottom 0.27 eV above r²SCAN's, whose gap is 5.63 eV with the supercell's settings. Unless it is said below, a deep level stays put while those edges move, so its depth changes by that edge's shift.", "With r²SCAN, VASP also relaxed the states that are stable or nearly so in a larger supercell, of 160 atoms whose images lie 13.2 Å apart, and corrected them likewise. That changed their energies by −0.06 eV at +1, −0.03 eV at 0, −0.07 eV at −1, −0.16 eV at −2 and −0.10 eV at −3. The results include those changes, while the structures, the relaxation that follows a capture and any other state's energy are the first cell's. Counting from the valence-band top, the first cell alone gave (+1/0) at 0.68 eV; (0/−1) at 2.00 eV; (−1/−2) at 3.99 eV.", "At a charge of −1, with four unpaired electrons and 80% of the atoms' spin on one Co, it has 1 O at 1.80 Å and 3 N at 1.89 Å, where Si had 1 O at 1.62 Å and 3 N at 1.72 Å. At a charge of −2, with three unpaired electrons and 91% of the atoms' spin on one Co, it has 1 O at 1.86 Å and 3 N at 1.94 Å, where Si had 1 O at 1.62 Å and 3 N at 1.72 Å. At a charge of 0, with five unpaired electrons and 69% of the atoms' spin on one Co, it has 1 O at 1.79 Å and 3 N at 1.84 Å, where Si had 1 O at 1.62 Å and 3 N at 1.72 Å. At a charge of +1, it has 1 O at 1.69 Å and 3 N at 1.78 Å, where Si had 1 O at 1.62 Å and 3 N at 1.72 Å.", "At a charge of −2 the defect can capture a hole from the valence-band top, which frees 3.91 eV. The atoms then move, by 1.3 amu^½ Å in mass-weighted distance, and give 0.66 eV to phonons, so the emission peaks at 3.24 eV. Of that relaxation, 0.29 eV is the correction for the cell's size, mostly for the ions' polarisation beyond it. The motion and its forces are only those within the cell. By the forces that set off that motion, the phonons' mean energy is 106 meV, and so the Huang–Rhys factor is 6.3. That makes the band 0.63 eV wide at half its height in the cold, and 0.64 eV at 300 K. The two states' parabolas cross 3.9 eV up, which is the classical barrier to capture without light. Any error in HSE06's gap passes into these energies. Stiff modes rule the phonons' mean energy, so the Huang–Rhys factor is a lower bound. This isn't the light of a transition within Co's own d or f shells, which wasn't calculated. The hole is taken from its band's edge, though by this method it first traps itself in this crystal, by 0.26 eV, which would lower the zero-phonon line by as much. In our tests in GaN, this method's emission peaks were 0.15 to 0.9 eV too low.", "With the Fermi level at the valence-band top, the formation energy is 6.39 eV at a charge of +3. By these runs that charge is never stable, and in a larger cell the defect may not keep it.", "N₂ and O₂ are taken as no richer than at 1000 K and 1 bar, and all else is at 0 K. With the Fermi level less than 1.33 eV below the conduction-band bottom its energy is below zero, so it would form until it had pushed the Fermi level back.", "At a charge of +2, where it isn't stable, the last carriers may be the band's own, which only so small a cell holds near the defect. The size correction reaches 2.7 eV in the first supercell, so the energy at a charge of −3 is less sure. Only the nearest neighbours are listed, so longer bonds may be left out. HSE06 often makes so wide a gap too narrow, by a few tenths of an eV or, in the widest, by over 2 eV, so levels may lie further from one edge or both than is given, and one just inside the true gap may be missed. The edges' error also passes into the formation energies of charged states, and of those with a shallow or localised carrier.", "The functionals r²SCAN and HSE06 agree that this defect can turn positive (a donor level) or negative (an acceptor level), and that it is stable at a charge of +1, 0, −1 and −2. A level counts here however deep it is, and needn't dope the crystal. The defect has no settled list of charges in DD-RSH-CAM. Of the levels that can be compared, (+1/0) differs most: r²SCAN and HSE06 put it 11% and 0% of the way up their gaps, and differ by 11% of the gap. Levels that aren't settled in DD-RSH-CAM are left out of this comparison, and the functionals may differ more on those. These results aren't independent: each hybrid starts from r²SCAN's structures and spins and tries no other charge, and r²SCAN takes HSE06's band edges.", "Across a series of dopants on Si's site in this crystal, r²SCAN, HSE06 and DD-RSH-CAM mostly agree on the trend of the levels that all three give as values. Among 9 dopants, 36 pairs of those levels have the same charges and lie at least 5% of the gap apart in some functional, and all three put 34 of these pairs in the same order. That leaves out any level that one of them doesn't settle, on which they may agree less. On whether a dopant can turn positive, negative, both or neither anywhere in the gap, they agree for 6 of the 7 whose stable charges all three give."]}, "run_times": {"this_property": ["Our DFT code, r²SCAN single point (10 atoms, 72 k-points): 4 s on 4 vCPUs (AMD EPYC).", "Our DFT code, HSE06 single point with band energies (10 atoms, 60 k-points, bands at 2 k-points): 28 s on 16 vCPUs (AMD EPYC).", "Our DFT code, r²SCAN single point with band energies (10 atoms, 180 k-points, bands at 4 k-points): 5 s on 4 vCPUs (AMD EPYC).", "Our DFT code, r²SCAN DFPT Γ-point phonons, permittivity and Born charges with their ground state (10 atoms, 72 k-points, further k-points of its own for the field's response): 14 s on 16 vCPUs (AMD EPYC).", "pydefect, finite-size charge corrections, 73 runs: 1 to 3 s each on 4 vCPUs (AMD EPYC), summing to 2.6 min.", "Its runs, timed or not, include those on the perfect crystal, and any on an element, but not those behind its hull of competing phases."]}}